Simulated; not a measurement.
{"formula": "Ca3Cd2Ga", "space_group": "P-3m1", "property": "electric field gradients and quadrupole couplings", "method": {"name": "r²SCAN", "program": "dft", "known_error": "In our tests on 74 crystals, 83 quadrupole couplings of various elements lay typically 10% from the measured ones, and within 25% four times in five, though small ones can be far off."}, "notes": ["The gradients are for atoms at rest. Vzz is the tensor's principal value of largest size. A coupling is the size of eQVzz/h, for the isotope's tabulated quadrupole moment Q (Stone, IAEA, INDC(NDS)-0833, 2021). A site's number counts its element's sites in the structure's order."], "caution": "Some of these results are doubtful; see the notes after them.", "values": {"sites": {"Ca1": {"Vzz_1e21_V_per_m2": -0.45, "asymmetry": 0.0, "isotope": "43Ca", "quadrupole_coupling_size_MHz": 0.443, "highest_NQR_line_MHz": 0.095}, "Ca2": {"Vzz_1e21_V_per_m2": 0.2, "asymmetry": 0.0, "isotope": "43Ca", "quadrupole_coupling_size_MHz": 0.198, "highest_NQR_line_MHz": 0.042}, "Cd": {"Vzz_1e21_V_per_m2": -0.97, "asymmetry": 0.0}, "Ga": {"Vzz_1e21_V_per_m2": 1.02, "asymmetry": 0.0, "Vzz_axis": "along c (towards a neighbouring Ca)", "isotope": "69Ga", "quadrupole_coupling_size_MHz": 4.23, "highest_NQR_line_MHz": 2.12}}}, "structure": {"cell": {"a": 5.308, "c": 6.531}, "sites": [["Ca", "1a", 0, 0, 0], ["Ca", "2d", "1/3", "2/3", 0.3448], ["Cd", "2d", "1/3", "2/3", 0.8416], ["Ga", "1b", 0, 0, 0.5]], "relaxed_in": "r²SCAN", "starting_structure": "a calculated one from the Alexandria database"}, "ground_state": {"method": "r²SCAN", "program": "dft", "energy_above_hull_meV_per_atom": 14, "magnetic_order": "none"}, "notes_on_the_results": {"notes": ["By Löwdin's projections, Ga's p orbital along the axis of Vzz holds 0.96 electrons, and the two across it 0.98 each on average. These counts move charge from anions to cations, so they compare only between sites with like neighbours, and to about 0.03 electron. In our tests an imbalance of under 0.2 electron followed the gradient poorly.", "At Ca1, Ca2 and Cd, a coarser mesh of k-points may change the gradient by up to a quarter, or by 0.04 × 10²¹ V/m² where it is small."]}, "run_times": {"this_property": ["r²SCAN single point with electric field gradients (6 atoms, 3,159 k-points): 6 s on 16 vCPUs (AMD EPYC).", "r²SCAN single point with electric field gradients (6 atoms, 1,152 k-points): 24 s on 4 vCPUs (Intel Xeon).", "r²SCAN single point (6 atoms, 800 k-points): 28 s on 4 vCPUs (Intel Xeon).", "Together these used 5.1 vCPU-minutes."]}}